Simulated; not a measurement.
{"formula": "In7Ga2Sn2", "space_group": "C2/m", "property": "orbital make-up of the electronic states", "method": {"name": "r²SCAN, with Löwdin's projections of the states", "program": "our DFT code", "known_error": "In our tests on 61 crystals, our DFT code and VASP agreed within 0.05 eV on a centre and 1 point on a share nine times in ten, but another choice of orbitals often changes a share by 10 to 60% of itself, and typically moves a centre by 0.1 eV, or by 0.3 for an early metal's d and 0.7 for a metal's p."}, "notes": ["Our DFT code projects the states on free atoms' orbitals, made orthogonal by Löwdin's method, and our own script averages over energy, so counts and shares are approximate.", "A shell's centre is the mean energy of the middle 80% of its filled states, over all its element's atoms, and its marks are the means around their 10% and 90% points. Its count includes its share of the bonds, so a formally empty shell has one too.", "Energies are from the Fermi level, and states are counted down to −17 eV. A shell may have gaps between its marks, so its centre is a mean and needn't be a level. Weight in a distant band can pull a mark far out, and the centre too.", "Densities of states are of both spins, and are converged to about 5%, except beside narrow peaks and in dips. Those at the Fermi level are averaged over about 0.1 eV, so beside a steep edge they take in its tail.", "The rest of the states lies in shells that aren't named, such as most elements' outer s, or in no orbital, as between the atoms.", "These states are calculated without spin–orbit coupling, which would split In 5p and Sn 5p.", "The remaining notes are on the crystal's structure and ground state.", "r²SCAN puts grey tin, the reference for Sn, about 0.1 eV per atom too far below white tin, the metal (against the real difference in Mehl et al., arXiv:2010.07168). So a metal's formation energy can be about 0.1 eV too high for each Sn atom, as our fit to measured intermetallics also finds, with a wide scatter. That changes its energy above the hull only where elemental Sn is a competing phase."], "values": {"filled_shells": {"In 5s": {"electrons_per_atom": 1.3, "centre_eV": -4.62, "lower_mark_eV": -8.5, "upper_mark_eV": -1.1}, "In 5p": {"electrons_per_atom": 1.7, "centre_eV": -3.68, "lower_mark_eV": -8.3, "upper_mark_eV": -0.6}, "Ga 4s": {"electrons_per_atom": 1.4, "centre_eV": -5.28, "lower_mark_eV": -9.3, "upper_mark_eV": -1.3}, "Ga 4p": {"electrons_per_atom": 1.8, "centre_eV": -3.7, "lower_mark_eV": -8.6, "upper_mark_eV": -0.6}, "Sn 5s": {"electrons_per_atom": 1.5, "centre_eV": -6.59, "lower_mark_eV": -9.9, "upper_mark_eV": -1.9}, "Sn 5p": {"electrons_per_atom": 2.3, "centre_eV": -3.22, "lower_mark_eV": -7.7, "upper_mark_eV": -0.6}}, "states_at_the_fermi_level_per_eV_per_atom": 0.41, "mean_states_per_eV_per_atom_in_ranges_from_the_fermi_level": {"−1.5 to 0 eV": 0.44, "−0.3 to 0 eV": 0.45, "0 to 0.3 eV": 0.42, "0 to 1.5 eV": 0.47}, "shares_at_the_fermi_level_percent": {"In 5p": 42, "In 5s": 18, "Sn 5p": 17, "Ga 4p": 12, "Ga 4s": 5, "Sn 5s": 4, "the rest": 2}, "states_at_the_fermi_level_per_eV_per_atom_of_its_element": {"In 5s": 0.11, "In 5p": 0.27, "Ga 4s": 0.11, "Ga 4p": 0.28, "Sn 5s": 0.079, "Sn 5p": 0.37}}, "structure": {"cell": {"a": 7.037, "b": 9.039, "c": 8.983, "beta": 101.61}, "sites": [["In", "2a", 0, 0, 0], ["In", "4i", 0.2148, 0, 0.7302], ["In", "8j", 0.1016, 0.3218, 0.8553], ["Ga", "4i", 0.2128, 0, 0.3851], ["Sn", "4h", 0, 0.2619, 0.5]], "relaxed_in": "r²SCAN", "starting_structure": "a calculated one from the Alexandria database"}, "ground_state": {"method": "r²SCAN", "program": "our DFT code", "energy_above_hull_meV_per_atom": 92, "magnetic_order": "none"}, "notes_on_the_results": {"notes": ["Within 1.5 eV of the Fermi level the density of states, per eV and atom and averaged over about 0.1 eV, is highest (0.51) at +1.35 eV. Within 1.5 eV of the Fermi level it is lowest (0.41) at the Fermi level."]}, "run_times": {"this_property": ["Our DFT code, r²SCAN single point with density of states (11 atoms, 196 k-points, 1,152-point k-mesh for the density of states): 49 s on 16 vCPUs (AMD EPYC)."]}}